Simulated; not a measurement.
{"formula": "VP2O7", "space_group": "Fdd2", "property": "phonon spectrum", "method": {"name": "harmonic phonons by finite displacements in r²SCAN+U", "program": "The DFT code for the forces and phonopy 4.13 for the interpolation, with our own scripts for the force constants and sums", "known_error": "In our tests of r²SCAN on magnetic insulators, mostly with a U, the highest optical frequency at Γ, without any longitudinal shift, was typically 1% from the measured one and at worst 35% (17 crystals), and the entropy, which lacks the spins' part, up to 22% too low (4)."}, "notes": ["The force constants are from frozen waves at 5 distinct wavevectors, on a superlattice that is at least 8 Å across.", "The LO–TO splitting is from Born charges and ε∞ found by perturbation theory with PBEsol+U, on the crystal as relaxed in PBEsol+U, with a U of 2.4 eV on V, so the longitudinal modes and the highest frequency are less sure than the rest.", "The optical frequencies at Γ are without the shift of the longitudinal modes.", "On a superlattice under 10 Å across the displacements may be off by 5% or more, since it has few of the long waves on which they rest.", "The sums over the modes are given whether or not the crystal survives to each temperature, and leave out anharmonicity, thermal expansion and the spins' part.", "An instability between the calculated wavevectors could be missed, as could a weak one to a uniform strain.", "The Debye temperature is that of a Debye spectrum with the same mean frequency, and can lie far from the usual one, which rests on the sound waves.", "The dispersion's lines are in the reciprocal axes of the conventional cell, and run from Γ up to the wave that doubles the primitive cell. A point with * is interpolated, which is least sure for the lowest branches, and can make a real mode imaginary. At ζ = 0 the longitudinal modes have their shift for that direction. On a superlattice under 10 Å across, a low mode with * can be off by half or more, as one was in our test of HfVGe.", "Wavevectors q are in the reciprocal axes of the conventional cell. After ≡ comes the shortest equivalent one.", "The remaining notes are on the crystal's structure and ground state.", "r²SCAN+U can choose the wrong magnetic order, or give one to a crystal that really has none.", "A U can give moments to a compound with one d electron that really has none, as it does the metal SrVO₃, and VO₂, whose ions really pair."], "caution": "The crystal's structure or ground state is in some doubt; see the notes after the results.", "values": {"has_imaginary_modes": false, "highest_frequency_cm-1": 1362, "optical_frequencies_at_gamma_cm-1": [62, 94, 105, 113, 156, 157, 160, 174, 195, 214, 214, 224, 237, 238, 251, 284, 290, 301, 320, 324, 334, 351, 356, 358, 363, 370, 371, 418, 423, 439, 446, 497, 507, 519, 531, 573, 575, 623, 624, 678, 684, 821, 823, 927, 928, 996, 997, 1055, 1057, 1108, 1110, 1207, 1207, 1259, 1265, 1267, 1356], "highest_longitudinal_frequency_at_gamma_cm-1": 1360, "frequencies_at_zone_boundary_cm-1": {"q = (1/2, 1/2, 1/2)": [57, 78, 78, 86, 105, 118, 130, 134, 155, 167, 176, 202, 219, 230, 235, 242, 249, 255, 289, 295, 299, 317, 335, 338, 343, 353, 364, 377, 378, 388, 397, 404, 414, 420, 483, 493, 504, 511, 610, 617, 620, 625, 753, 755, 756, 760, 999, 1006, 1006, 1014, 1055, 1070, 1156, 1156, 1162, 1172, 1257, 1261, 1289, 1320], "q = (0, 1, 0)": [59, 59, 73, 73, 94, 94, 127, 127, 171, 171, 190, 190, 210, 210, 217, 217, 233, 233, 300, 300, 312, 312, 324, 324, 355, 355, 369, 369, 379, 379, 426, 426, 458, 458, 506, 506, 534, 534, 568, 568, 619, 619, 686, 686, 825, 825, 928, 928, 997, 997, 1068, 1068, 1116, 1116, 1209, 1209, 1259, 1259, 1362, 1362], "q = (1, 0, 0)": [65, 65, 79, 79, 98, 98, 140, 140, 155, 155, 168, 168, 218, 218, 229, 229, 240, 240, 287, 287, 302, 302, 333, 333, 350, 350, 367, 367, 388, 388, 424, 424, 454, 454, 514, 514, 538, 538, 568, 568, 617, 617, 686, 686, 824, 824, 928, 928, 997, 997, 1068, 1068, 1131, 1131, 1206, 1206, 1262, 1262, 1348, 1348], "q = (0, 0, 1) ≡ (1, 1, 0)": [70, 70, 83, 83, 104, 104, 156, 156, 158, 158, 192, 192, 200, 200, 227, 227, 229, 229, 271, 271, 310, 310, 319, 319, 335, 335, 380, 380, 415, 415, 436, 436, 457, 457, 515, 515, 540, 540, 553, 553, 608, 608, 692, 692, 823, 823, 928, 928, 997, 997, 1066, 1066, 1133, 1133, 1203, 1203, 1261, 1261, 1356, 1356]}, "dispersion_cm-1": {"(ζ, 0, 0)": {"ζ = 0": [0, 0, 0, 62, 94, 105, 113, 156, 157, 160, 174, 195, 214, 214, 224, 237, 238, 251, 284, 290, 301, 320, 324, 334, 351, 358, 359, 363, 370, 418, 422, 439, 446, 447, 497, 507, 519, 531, 573, 577, 623, 629, 678, 684, 821, 826, 927, 928, 996, 997, 1057, 1076, 1110, 1150, 1207, 1207, 1259, 1265, 1336, 1356], "ζ = 1/2*": [39, 41, 54, 74, 88, 107, 135, 146, 153, 156, 177, 180, 213, 218, 224, 234, 238, 247, 281, 296, 305, 311, 315, 340, 350, 355, 361, 366, 379, 407, 420, 430, 447, 456, 509, 510, 527, 531, 572, 574, 619, 624, 682, 685, 822, 825, 927, 928, 997, 997, 1061, 1074, 1116, 1145, 1206, 1207, 1259, 1264, 1340, 1354], "ζ = 1": [65, 65, 79, 79, 98, 98, 140, 140, 155, 155, 168, 168, 218, 218, 229, 229, 240, 240, 287, 287, 302, 302, 333, 333, 350, 350, 367, 367, 388, 388, 424, 424, 454, 454, 514, 514, 538, 538, 568, 568, 617, 617, 686, 686, 824, 824, 928, 928, 997, 997, 1068, 1068, 1131, 1131, 1206, 1206, 1262, 1262, 1348, 1348]}, "(0, ζ, 0)": {"ζ = 0": [0, 0, 0, 62, 94, 105, 113, 156, 157, 160, 174, 195, 214, 214, 224, 237, 238, 251, 285, 290, 301, 320, 324, 334, 351, 356, 363, 369, 371, 413, 423, 439, 440, 446, 497, 507, 519, 531, 575, 576, 624, 626, 678, 684, 823, 826, 927, 928, 996, 997, 1055, 1077, 1108, 1124, 1207, 1207, 1259, 1267, 1356, 1360], "ζ = 1/2*": [33, 39, 54, 76, 79, 99, 137, 149, 155, 157, 182, 192, 212, 217, 219, 223, 241, 243, 292, 295, 302, 314, 321, 339, 352, 356, 366, 369, 371, 398, 424, 429, 447, 458, 502, 507, 526, 531, 571, 574, 620, 623, 682, 685, 824, 826, 927, 928, 997, 997, 1060, 1075, 1111, 1122, 1208, 1208, 1258, 1264, 1358, 1361], "ζ = 1": [59, 59, 73, 73, 94, 94, 127, 127, 171, 171, 190, 190, 210, 210, 217, 217, 233, 233, 300, 300, 312, 312, 324, 324, 355, 355, 369, 369, 379, 379, 426, 426, 458, 458, 506, 506, 534, 534, 568, 568, 619, 619, 686, 686, 825, 825, 928, 928, 997, 997, 1068, 1068, 1116, 1116, 1209, 1209, 1259, 1259, 1362, 1362]}, "(0, 0, ζ)": {"ζ = 0": [0, 0, 0, 62, 94, 105, 113, 156, 157, 160, 174, 195, 214, 214, 224, 237, 240, 251, 284, 290, 301, 320, 324, 334, 351, 356, 359, 363, 370, 371, 418, 423, 439, 458, 507, 513, 531, 552, 573, 575, 623, 624, 678, 684, 821, 823, 928, 964, 996, 1055, 1057, 1072, 1108, 1110, 1207, 1209, 1265, 1267, 1279, 1356], "ζ = 1/2*": [61, 67, 70, 88, 119, 124, 125, 138, 158, 161, 183, 199, 207, 220, 237, 246, 249, 254, 286, 289, 319, 327, 329, 333, 344, 352, 360, 371, 383, 389, 390, 405, 418, 421, 482, 487, 510, 512, 608, 615, 625, 626, 753, 755, 756, 761, 998, 1008, 1008, 1012, 1052, 1074, 1155, 1157, 1160, 1176, 1259, 1261, 1276, 1325], "ζ = 1": [70, 70, 83, 83, 104, 104, 156, 156, 158, 158, 192, 192, 200, 200, 227, 227, 229, 229, 271, 271, 310, 310, 319, 319, 335, 335, 380, 380, 415, 415, 436, 436, 457, 457, 515, 515, 540, 540, 553, 553, 608, 608, 692, 692, 823, 823, 928, 928, 997, 997, 1066, 1066, 1133, 1133, 1203, 1203, 1261, 1261, 1356, 1356]}}, "density_of_states": {"bin_width_cm-1": 100, "percent_of_modes": [7, 13, 14, 17, 8, 7, 6, 3, 2, 4, 6, 6, 5, 3]}, "mean_frequency_cm-1": 533, "mean_frequency_by_element_cm-1": {"V": 342, "P": 651, "O": 527}, "debye_temperature_of_the_mean_frequency_K": 1023, "widest_gap_cm-1": 101, "branch_groups": [{"branches": 34, "range_cm-1": [0, 468], "kinetic_energy_percent": {"O": 73, "V": 15, "P": 13}}, {"branches": 8, "range_cm-1": [480, 638], "kinetic_energy_percent": {"O": 65, "P": 29}}, {"branches": 4, "range_cm-1": [678, 826], "kinetic_energy_percent": {"P": 55, "O": 45}}, {"branches": 6, "range_cm-1": [927, 1077], "kinetic_energy_percent": {"O": 79, "P": 13}}, {"branches": 4, "range_cm-1": [1108, 1209], "kinetic_energy_percent": {"O": 78, "P": 22}}, {"branches": 2, "range_cm-1": [1257, 1267], "kinetic_energy_percent": {"O": 60, "P": 40}}, {"branches": 2, "range_cm-1": [1275, 1362], "kinetic_energy_percent": {"O": 60, "P": 40}}], "zero_point_energy_meV_per_atom": 99.1, "vibrational_free_energy_meV_per_atom": {"50 K": 99, "100 K": 98, "200 K": 90, "298 K": 77, "600 K": 7, "1000 K": -137}, "vibrational_entropy_J_per_K_mol_atoms": {"50 K": 1.2, "100 K": 4.0, "200 K": 10.1, "298 K": 15.6, "600 K": 28.5, "1000 K": 39.9}, "isochoric_heat_capacity_J_per_K_mol_atoms": {"50 K": 2.4, "100 K": 6.1, "200 K": 11.9, "298 K": 15.5, "600 K": 21.0, "1000 K": 23.3}, "isochoric_specific_heat_at_298_K_J_per_g_K": 0.691, "mean_on_site_force_constant_N_per_m": {"V": 548, "P": 1053, "O": 397}, "rms_displacement_along_one_axis_at_298_K_Å": {"V": 0.088, "P": 0.082, "O": 0.114}, "rms_displacement_along_one_axis_at_0_K_Å": {"V": 0.042, "P": 0.041, "O": 0.062}, "rms_displacement_by_axis_at_298_K_Å": {"V": {"a": 0.076, "b": 0.076, "c": 0.109}, "P": {"a": 0.073, "b": 0.08, "c": 0.092}, "O": {"a": 0.111, "b": 0.112, "c": 0.117}}}, "structure": {"cell": {"a": 15.522, "b": 15.589, "c": 4.246}, "sites": [["V", "8a", 0, 0, 0], ["P", "16b", 0.0448, 0.2055, 0.2258], ["O", "8a", 0, 0, 0.6271], ["O", "16b", 0.029, 0.1222, 0.07], ["O", "16b", 0.0292, 0.2816, 0.9807], ["O", "16b", 0.1201, 0.4721, 0.6254]], "relaxed_in": "r²SCAN+U (U = 1 eV on V)", "starting_structure": "a calculated one from the Open Quantum Materials Database"}, "ground_state": {"method": "r²SCAN+U", "program": "dft", "energy_above_hull_meV_per_atom": 28, "magnetic_order": "antiferromagnetic"}, "notes_on_the_results": {"notes": ["The zone's boundary is listed only where a wave doubles the cell. The softest mode there has 62% of its kinetic energy on O, 23% on V and 15% on P. O moves furthest.", "The forces are those of its calculated antiferromagnetic order at 0 K.", "The remaining notes are on the crystal's structure and ground state.", "The crystal lies 28 meV per atom above another structure of this formula, one from Alexandria in space group P-1."]}, "run_times": {"this_property": ["r²SCAN+U single point, 140 runs (spin-polarised): from 16 s (20 atoms, 64 k-points) to 80 s (40 atoms, 32 k-points) on 16 vCPUs, summing to 87 min.", "PBEsol+U single point, 4 runs (20 atoms, spin-polarised): from 10 s (24 k-points, light settings) to 25 s (48 k-points) on 4 vCPUs (AMD EPYC), summing to 70 s.", "PBEsol+U single point (20 atoms, 160 k-points, spin-polarised): 22 s on 16 vCPUs (AMD EPYC).", "PBEsol+U search for the lowest filling of the orbitals, 2 runs (20 atoms, 24 k-points, spin-polarised, light settings): 13 to 18 s each on 4 vCPUs (AMD EPYC).", "PBEsol+U relaxation (20 atoms, 48 k-points, spin-polarised, 8 steps): 18 s on 16 vCPUs (Intel Xeon).", "PBEsol+U single point with band energies, 2 runs (20 atoms, 160 k-points, spin-polarised): 23 s (bands at 20 k-points) and 33 s (bands at 60 k-points) on 16 vCPUs (AMD EPYC).", "PBEsol+U DFPT permittivity and Born charges with their ground state (20 atoms, 81 k-points, 160-point k-mesh for the field's response in a reduced basis, spin-polarised): 4.7 min on 16 vCPUs (AMD EPYC).", "phonopy, phonon spectrum and thermal properties from given force constants (20 atoms): 8 s on 4 vCPUs (AMD EPYC).", "phonopy, phonon density of states from given force constants (20 atoms): 5 s on 4 vCPUs (AMD EPYC).", "phonopy, phonon dispersion from given force constants (20 atoms): 2 s on 4 vCPUs (AMD EPYC).", "Together these used 25 vCPU-hours."]}}